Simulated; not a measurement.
{"formula": "Mg3In4Ga2", "space_group": "C2/c", "property": "orbital make-up of the electronic states", "method": {"name": "r²SCAN, with Löwdin's projections of the states", "program": "our DFT code", "known_error": "In our tests on 61 crystals, our DFT code and VASP agreed within 0.05 eV on a centre and 1 point on a share nine times in ten, but another choice of orbitals often changes a share by 10 to 60% of itself, and typically moves a centre by 0.1 eV, or by 0.3 for an early metal's d and 0.7 for a metal's p."}, "notes": ["Our DFT code projects the states on free atoms' orbitals, made orthogonal by Löwdin's method, and our own script averages over energy, so counts and shares are approximate.", "A shell's centre is the mean energy of the middle 80% of its filled states, over all its element's atoms, and its marks are the means around their 10% and 90% points. Its count includes its share of the bonds, so a formally empty shell has one too.", "Energies are from the Fermi level, and states are counted down to −17 eV. A shell may have gaps between its marks, so its centre is a mean and needn't be a level. Weight in a distant band can pull a mark far out, and the centre too.", "Densities of states are of both spins, and are converged to about 5%, except beside narrow peaks and in dips. Those at the Fermi level are averaged over about 0.1 eV, so beside a steep edge they take in its tail.", "The rest of the states lies in shells that aren't named, such as most elements' outer s, or in no orbital, as between the atoms. Most metals' empty p shells aren't projected on, so their neighbours' counts and shares take in part of that weight.", "These states are calculated without spin–orbit coupling, which would split In 5p."], "structure": {"cell": {"a": 15.147, "b": 5.472, "c": 10.502, "beta": 111.43}, "sites": [["Mg", "4e", 0, 0.0792, 0.25], ["Mg", "8f", 0.1224, 0.4117, 0.8591], ["In", "8f", 0.0528, 0.2598, 0.5539], ["In", "8f", 0.1819, 0.2482, 0.1629], ["Ga", "8f", 0.1915, 0.0827, 0.4339]], "relaxed_in": "r²SCAN", "starting_structure": "a calculated one from the Alexandria database"}, "values": {"filled_shells": {"In 5s": {"electrons_per_atom": 1.4, "centre_eV": -4.92, "lower_mark_eV": -8.5, "upper_mark_eV": -1.2}, "In 5p": {"electrons_per_atom": 2.2, "centre_eV": -3.25, "lower_mark_eV": -7.6, "upper_mark_eV": -0.5}, "Ga 4s": {"electrons_per_atom": 1.3, "centre_eV": -5.96, "lower_mark_eV": -9.2, "upper_mark_eV": -1.4}, "Ga 4p": {"electrons_per_atom": 2.5, "centre_eV": -3.29, "lower_mark_eV": -7.3, "upper_mark_eV": -0.6}}, "states_at_the_fermi_level_per_eV_per_atom": 0.38, "mean_states_per_eV_per_atom_in_ranges_from_the_fermi_level": {"−1.5 to 0 eV": 0.4, "−0.3 to 0 eV": 0.39, "0 to 0.3 eV": 0.37, "0 to 1.5 eV": 0.4}, "shares_at_the_fermi_level_percent": {"In 5p": 45, "Ga 4p": 22, "In 5s": 12, "Ga 4s": 5, "the rest": 15}, "states_at_the_fermi_level_per_eV_per_atom_of_its_element": {"In 5s": 0.11, "In 5p": 0.39, "Ga 4s": 0.089, "Ga 4p": 0.38}}, "ground_state": {"method": "r²SCAN", "program": "our DFT code", "energy_above_hull_meV_per_atom": 75, "magnetic_order": "none"}, "notes_on_the_results": {"notes": ["Within 1.5 eV of the Fermi level the density of states, per eV and atom and averaged over about 0.1 eV, is highest (0.45) at +1.35 eV. Within 1.5 eV of the Fermi level it is lowest (0.37) at +0.10 eV."]}, "run_times": {"this_property": ["Our DFT code, r²SCAN single point with density of states (18 atoms, 196 k-points, 1,183-point k-mesh for the density of states): 91 s on 16 vCPUs (AMD EPYC)."]}}